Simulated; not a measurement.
{"material": "amorphous Si₅₀Al₂₅Ti₂₅ oxide", "nominal_atomic_percent": {"Al": 8.7, "O": 65.22, "Si": 17.39, "Ti": 8.7}, "how_its_cells_were_made": "The learned potential PET-MAD-S 1.6 cooled 6 melts of about 100 atoms (starting temperature 3700 to 4200 K) at 81 to 93 K/ps, with its pressure corrected to DFT's, to 45% of their starting temperature, and then to 300 K in a few ps. VASP, in r²SCAN+rVV10 without spin, then relaxed each glass's atoms and volume at 0 K. Springs kept the hot anions from pairing. So fast a quench leaves more disorder than a real glass has, and the composition may really crystallise or unmix.", "cell": "Number 6 of 6. One cell's values scatter about the glass's.", "atoms_in_the_cell": {"Al": 8, "O": 64, "Si": 17, "Ti": 9}, "structure": {"method": "A learned potential's quench, last relaxed in r²SCAN+rVV10 by our DFT code.", "cubic_cell_side_angstrom": 10.991, "positions_angstrom": {"Al": [[9.6, 5.52, 8.73], [7.73, 0.87, 10.99], [5.43, 4.06, 4.43], [7.23, 7.49, 8.12], [4.95, 1.51, 5.45], [5.26, 7.93, 10.15], [7.39, 4.17, 9.1], [0.66, 0.98, 3.5]], "O": [[1.6, 3.87, 6.38], [5.01, 7.42, 8.48], [1.91, 3.57, 3.29], [9.31, 8.85, 10.94], [6.72, 2.99, 8.1], [2.33, 0.68, 3.39], [8.73, 2.35, 0.52], [0.23, 8.88, 6.47], [5.18, 5.57, 5.11], [0.08, 2.25, 7.68], [9.67, 7.05, 5.25], [6.95, 7.4, 9.99], [3.37, 1.52, 6.37], [10.33, 10.9, 3.03], [1.38, 3.97, 9.25], [10.56, 4.06, 4.59], [6.96, 4.84, 10.62], [6.25, 0.69, 0.84], [4.0, 2.21, 2.13], [5.3, 9.68, 10.37], [0.48, 9.12, 9.08], [0.35, 8.48, 1.57], [0.47, 5.98, 2.6], [2.65, 7.34, 2.23], [0.0, 1.97, 10.2], [9.19, 3.81, 9.39], [2.6, 8.39, 7.72], [9.08, 7.67, 8.21], [6.28, 0.81, 6.72], [9.2, 6.25, 10.42], [8.7, 2.3, 6.37], [7.83, 5.58, 8.07], [0.61, 1.78, 5.09], [8.03, 4.7, 4.83], [7.34, 6.71, 1.51], [8.25, 2.24, 3.49], [7.04, 7.05, 6.29], [2.22, 3.32, 0.66], [0.85, 8.15, 4.06], [2.43, 1.64, 8.91], [4.01, 3.06, 4.63], [4.05, 10.59, 1.66], [4.51, 7.83, 5.98], [6.22, 2.85, 5.52], [8.81, 10.99, 1.09], [10.88, 2.26, 2.41], [6.39, 4.04, 2.99], [9.99, 4.82, 7.02], [2.08, 5.87, 0.11], [6.23, 9.12, 1.71], [4.28, 10.87, 8.21], [4.44, 7.01, 0.34], [3.14, 5.9, 7.6], [6.82, 9.21, 7.92], [8.58, 8.58, 2.77], [0.25, 6.26, 8.82], [1.71, 10.77, 7.34], [4.88, 0.53, 4.03], [1.09, 6.48, 6.05], [10.84, 4.24, 0.4], [6.3, 7.63, 3.84], [7.45, 0.58, 9.33], [3.76, 4.94, 1.95], [9.07, 4.45, 2.41]], "Si": [[3.82, 7.39, 7.4], [7.64, 6.27, 10.98], [1.08, 7.48, 2.6], [1.24, 9.27, 7.67], [3.03, 3.49, 2.06], [7.08, 8.0, 2.48], [7.12, 2.25, 6.75], [1.01, 2.35, 8.97], [1.4, 4.44, 10.84], [3.0, 0.66, 7.73], [7.92, 3.87, 3.37], [9.9, 3.09, 10.67], [5.75, 7.04, 5.25], [5.45, 10.3, 0.9], [3.3, 6.31, 1.16], [3.84, 0.73, 2.82], [0.18, 7.66, 5.43]], "Ti": [[10.87, 4.28, 2.88], [1.4, 5.47, 7.47], [9.73, 9.39, 1.66], [10.38, 3.0, 6.18], [8.61, 5.84, 6.06], [6.15, 10.71, 8.41], [9.29, 1.36, 2.32], [10.15, 7.97, 9.62], [2.25, 2.81, 5.12]]}}, "density": {"method": "The volume that VASP's r²SCAN+rVV10 gave after the learned potential's quench.", "known_error": "It was 4% from the measured density (root mean square) in 45 oxide glasses and dense films.", "g_per_cm3": 2.69}, "thermal_conductivity": {"method": "Calculated by the harmonic theory of Allen and Feldman, in r²SCAN+rVV10 without spin, by our plane-wave PAW DFT code. That relaxed the cell's atoms again at its volume, to 0.003 eV/Å, and found its force constants by perturbation theory, at 500 eV and Γ. They were interpolated to 4×4×4 wavevectors, with the long-ranged forces of the Born charges. A mode's diffusivity sums its couplings to the others by the heat flux, and we gave that sum's delta function a Gaussian's standard deviation of 1.5 meV, which is four spacings of the lower half of the modes. The modes have Bose–Einstein statistics, and the structure is frozen at every temperature. Anharmonicity, the long free paths of sound waves, any electrons' heat and a film's interfaces are left out.", "known_error": "It usually reads low, and it failed its check on films. For about 55 bulk oxide glasses at room temperature, it gave a median 0.8 of the measured value, and 0.65 to 1.1 for eight in ten. About a quarter of those were measured as diffusivities, which we multiplied by our own heat capacities. For 19 oxide and nitride films the median was 0.8 too, but that range was 0.5 to 1.6, and it predicted the changes between one laboratory's films no better than assuming none. In–Zn and In–Ga–Zn oxides read 0.45 to 0.75, and no oxide of Hf or Zr could be checked. Other temperatures are nearly unchecked, and the cold values can be much lower still, as Si₃N₄'s was at 100 K.", "at_300_k_w_per_m_k": 0.871, "along_x_y_and_z_at_300_k_w_per_m_k": [0.933, 0.815, 0.865], "by_temperature_w_per_m_k": {"100 K": 0.403, "150 K": 0.579, "200 K": 0.706, "250 K": 0.8, "300 K": 0.871, "400 K": 0.967, "500 K": 1.03, "600 K": 1.06}}, "dielectric_response": {"method": "Perturbation theory in r²SCAN+rVV10 by our DFT code, on a shifted 2×2×2 mesh, with the ions' part from the harmonic modes at Γ. One soft mode can dominate that part in a cell.", "known_error": "These weren't themselves checked against measurements. In 356 oxide cells both constants were a median 2% above those of a method in VASP, whose static constant erred by about 25% against measured oxides. That one was 1.6 to 1.8 times too high for five of nine films with much La or Zr, and only 0.4 to 0.6 of the four highest measured constants, those of Nb₂O₅, SrTa₂O₆, LaLuO₃ and a bismuth borate.", "electronic_dielectric_constant": 2.82, "static_dielectric_constant": 8.02, "mean_born_charges_e": {"Al": 2.81, "O": -1.84, "Si": 3.41, "Ti": 4.16}}, "run_times": ["r²SCAN+rVV10 relaxation, perturbation theory with a field and Allen–Feldman sums in our DFT code (98 atoms): 430 s on 16 vCPUs (AMD EPYC)."]}